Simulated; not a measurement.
{"formula": "SrCuTeO5", "space_group": "C2/c", "property": "lattice thermal conductivity", "of": {"temperature_K": 300}, "method": {"name": "harmonic phonons by finite displacements in r²SCAN", "program": "Our DFT code for the forces and phonopy 4.13 for the interpolation, with our own scripts for the force constants and sums", "known_error": "In our tests of r²SCAN, 11 of 136 crystals with a measured structure had an imaginary mode, and in 7 crystals whose lowest mode was at 20i to 73i cm⁻¹, VASP's lay within 9 cm⁻¹ of it."}, "notes": ["Wavevectors q are in the reciprocal axes of the conventional cell. After ≡ comes the shortest equivalent one.", "The values leave out spin–orbit coupling.", "The remaining notes are on the crystal's structure and ground state.", "r²SCAN can choose the wrong magnetic order, or give one to a crystal that really has none."], "caution": "The crystal's structure or ground state is in some doubt; see the notes after the results.", "structure": {"cell": {"a": 6.322, "b": 9.508, "c": 7.354, "beta": 108.95}, "sites": [["Sr", "4e", 0, 0.3339, 0.25], ["Cu", "4e", 0, 0.6801, 0.25], ["Te", "4a", 0, 0, 0], ["O", "4e", 0, 0.0691, 0.25], ["O", "8f", 0.0773, 0.1905, 0.5818], ["O", "8f", 0.1882, 0.4559, 0.9381]], "relaxed_in": "r²SCAN", "starting_structure": "a calculated one from the Alexandria database"}, "values": {"conductivity_W_per_m_K": null}, "ground_state": {"method": "r²SCAN", "program": "our DFT code", "energy_above_hull_meV_per_atom": 55, "magnetic_order": "antiferromagnetic"}, "notes_on_the_results": {"notes": ["No conductivity was calculated, since the Boltzmann equation needs every phonon to be real.", "There are imaginary modes at 1 of the 6 wavevectors that were calculated. The lowest calculated mode is 36i cm⁻¹ at the zone-boundary point q = (1, 0, 0) ≡ (0, 1, 0). It has 54% of its kinetic energy on Sr, 29% on Cu and 17% on O. Sr moves furthest. So the crystal would distort at 0 K, unless zero-point motion prevents it. Heat can make such a structure stable, which harmonic phonons can't show.", "The remaining notes are on the crystal's structure and ground state.", "Without a U, the gap in r²SCAN of a compound with moments on an open d shell can be several times too narrow."]}, "run_times": {"this_property": ["Our DFT code, r²SCAN single point, 122 runs (spin-polarised): from 24 s (32 atoms, 160 k-points) to 4.6 min (64 atoms, 80 k-points) on 16 vCPUs, summing to 4.3 h.", "Our DFT code, PBEsol+U single point, 2 runs (32 atoms, 24 k-points, spin-polarised): 25 to 46 s each on 4 vCPUs (Intel Xeon).", "Our DFT code, PBEsol+U single point (32 atoms, 90 k-points, spin-polarised): 19 s on 16 vCPUs (Intel Xeon).", "Our DFT code, PBEsol+U search for the lowest filling of the orbitals (32 atoms, 8 k-points, spin-polarised, light settings): 2.9 min on 4 vCPUs (Intel Xeon).", "Our DFT code, PBEsol+U relaxation (32 atoms, 24 k-points, spin-polarised, 6 steps): 17 s on 16 vCPUs (Intel Xeon).", "Our DFT code, PBEsol+U single point with band energies, 2 runs (32 atoms, 90 k-points, spin-polarised): 15 s (bands at 29 k-points) and 39 s (bands at 88 k-points) on 16 vCPUs.", "Our DFT code, PBEsol+U DFPT permittivity and Born charges with their ground state (32 atoms, 60 k-points, further k-points of its own for the field's response, spin-polarised): 60 s on 16 vCPUs (AMD EPYC).", "phonopy, phonon spectrum and thermal properties from given force constants (16 atoms): 14 s on 4 vCPUs (Intel Xeon).", "phonopy, phonon density of states from given force constants (16 atoms): 4 s on 4 vCPUs (Intel Xeon).", "Together these used 70 vCPU-hours."]}}